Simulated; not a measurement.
{"formula": "Be4Si2O7(OH)2", "space_group": "Cmc2_1", "property": "relaxed structure and ground state", "method": {"name": "revPBE", "program": "dft", "in_general": "The crystal is relaxed with density functional theory in a plane-wave PAW code, using revPBE, a GGA functional, with spin. DFT starts from a learned potential's guess (PET-MAD or PET-OMat) where that lies near the starting structure, and from the starting structure too where the guess goes far. A few collinear magnetic orders are tried wherever a moment survives, and the relaxation keeps the starting symmetry unless such an order lowers it. All this is at 0 K, for perfectly ordered crystals, without zero-point energy, spin–orbit coupling, a Hubbard U or long-range dispersion forces."}, "values": {"volume_Å3_per_atom": 9.51, "density_g_per_cm3": 2.45, "formation_energy_eV_per_atom": -2.327, "band_gap_eV": 5.78, "least_direct_gap_eV": 5.9, "magnetic_order": "none"}, "structure": {"cell": {"a": 8.87, "b": 15.65, "c": 4.657}, "sites": [["Be", "8b", 0.1748, 0.0513, 0], ["Be", "8b", 0.1754, 0.2808, 0.4943], ["H", "4a", 0, 0.1282, 0.8069], ["H", "4a", 0, 0.2039, 0.2937], ["Si", "8b", 0.176, 0.3846, 0.9963], ["O", "4a", 0, 0.0827, 0.9485], ["O", "4a", 0, 0.2491, 0.4367], ["O", "4a", 0, 0.4111, 0.9424], ["O", "8b", 0.2117, 0.2916, 0.8413], ["O", "8b", 0.2149, 0.0424, 0.347], ["O", "8b", 0.2153, 0.3749, 0.3407]], "relaxed_in": "revPBE", "starting_structure": "a measured one from the Crystallography Open Database", "before_relaxation": {"space_group": "Cmc2_1", "cell": {"a": 8.713, "b": 15.268, "c": 4.568}, "sites": [["Be", "8b", 0.1726, 0.0525, 0], ["Be", "8b", 0.1736, 0.2798, 0.4947], ["H", "4a", 0, 0.1325, 0.7968], ["H", "4a", 0, 0.2006, 0.2641], ["Si", "8b", 0.1749, 0.3859, 0.9978], ["O", "4a", 0, 0.0876, 0.9416], ["O", "4a", 0, 0.2447, 0.4315], ["O", "4a", 0, 0.4153, 0.9354], ["O", "8b", 0.2062, 0.2909, 0.845], ["O", "8b", 0.2095, 0.043, 0.3503], ["O", "8b", 0.2101, 0.3757, 0.3438]]}}, "measured": ["Measured at an unlisted temperature: a = 8.713 Å, b = 15.268 Å and c = 4.568 Å (Downs and Ross, American Mineralogist 72, 979, 1987; COD 9001104). The relaxed volume is 6.4% larger. In the measured cell, the relaxed fractional coordinates put every atom but H within 0.09 Å of its measured place, and every H within 0.15 Å. A measured place of H is often rough, above all where it was found with X-rays, which hardly see H and put it too near the atom that it is bonded to."], "notes_on_the_results": {"notes": ["Relaxed Be₄Si₂O₇(OH)₂: space group Cmc2_1, 34 atoms in the primitive cell, 9.51 Å³ per atom, 2.45 g/cm³", "Neighbours: Be1 and Be2 have 4 O at 1.64 to 1.68 Å [BeO₄ tetrahedron, angles 106 to 114°]. H1 has 1 O at 0.97 Å, and faces 1 O at 2.56 Å (O–H···O 180°). H2 has 1 O at 0.97 Å, and faces 1 O at 2.49 Å (O–H···O 177°). Si has 4 O (1 at 1.63, 2 at 1.65 and 1 at 1.66 Å) [SiO₄ tetrahedron]. O1 and O2 have 1 H at 0.97 Å and 2 Be at 1.64 to 1.65 Å (Be–O–Be 140 to 141°). O3 has 2 Si at 1.63 Å (146° apart). O4, O5 and O6 have 1 Si at 1.65 to 1.66 Å and 2 Be at 1.66 to 1.68 Å. The shortest Be–Be distance is 2.83 Å, Be–Si 2.83 Å and Si–Si 3.12 Å.", "Formation energy: −2.327 eV per atom, from hcp Be (space group P6_3/mmc), H₂ molecules, Si (space group Fd-3m) and O₂ molecules.", "Magnetism: no moments survive from a start with parallel spins.", "Band gap (revPBE): 5.78 eV, indirect, from a point near k = (0.51, 0.18, 0.38) to Γ. The least direct gap is 5.90 eV, at Γ. Here k is in the reciprocal axes of the conventional cell."]}, "run_times": {"this_calculation": ["The learned potential PET-MAD, first guess at the structure, which DFT may not use (34 atoms): 13 s on 4 vCPUs (AMD EPYC).", "revPBE single point, 2 runs (34 atoms): 12 s (32 k-points, spin-polarised) and 18 s (120 k-points) on 4 vCPUs (AMD EPYC).", "revPBE relaxation (34 atoms, 32 k-points, 8 steps): 15 s on 4 vCPUs (AMD EPYC).", "revPBE single point with band energies (34 atoms, 32 k-points, bands at 58 k-points): 9 s on 16 vCPUs (AMD EPYC).", "revPBE single point with band energies (34 atoms, 32 k-points, bands at 19 k-points): 11 s on 4 vCPUs (AMD EPYC).", "Together these used 7.0 vCPU-minutes."]}}